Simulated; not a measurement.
{"formula": "Be2Ge2As3P", "space_group": "C2", "property": "spontaneous polarisation and its reversal", "method": {"name": "r²SCAN, with a search for a non-polar structure from which the Berry phase could be followed, at 0 K", "program": "The DFT code, with our own scripts for that search", "known_error": "The error of these figures isn't known, since our tests against measurement counted no such run."}, "notes": ["Of five far references that were found, DFT was given only the two that a learned potential, PET-OMat, chose after relaxing each itself. No value here is the potential's.", "References were sought only in the crystal's primitive cell. An antipolar order that needs a larger cell wasn't tried, and could lie far lower, even below the crystal.", "The search can miss a real ferroelectric, as in our tests it did NaNO₂, which reverses by turning its groups."], "caution": "Some of these results are doubtful; see the notes after them.", "structure": {"cell": {"a": 11.984, "b": 5.35, "c": 5.342, "beta": 116.46}, "sites": [["Be", "4c", 0.1216, 0, 0.8631], ["Ge", "4c", 0.1235, 0.4864, 0.379], ["As", "2a", 0, 0.7696, 0], ["As", "4c", 0.2501, 0.2428, 0.2199], ["P", "2b", 0, 0.2189, 0.5]], "relaxed_in": "r²SCAN", "starting_structure": "a calculated one from the Open Quantum Materials Database"}, "values": {"spontaneous_polarisation_μC_per_cm2": null, "switching_barrier_upper_bound_meV_per_atom": null, "polar_well_depth_upper_bound_meV_per_atom": null, "ideal_switching_field_upper_bound_MV_per_cm": null}, "ground_state": {"method": "r²SCAN", "program": "dft", "energy_above_hull_meV_per_atom": 3, "magnetic_order": "none"}, "notes_on_the_results": {"notes": ["This run failed a check, so its figures are only in these notes, as calculated, and aren't given as values. The non-polar structure that was found is so distant that, without a firm path to it, it says little of the polar well.", "No polarisation or barrier is given. The reference is a non-polar structure halfway to the reversed crystal, but it has no gap, or one under 0.15 eV, in r²SCAN (whose gaps are usually too narrow). Each atom is taken straight to a nearby place of its kind in the reversed copy, so routes on which a group turns far, and most on which layers slide, aren't tried.", "Relaxed with its symmetry held, the reference has space group Immm, and came out 622 meV per atom above the crystal.", "With its own axes and origin, it has a = 3.693 Å, b = 5.53 Å and c = 13.603 Å, with Be at 4i (0, 0, 0.416), Ge at 4i (0, 0, 0.1439), As at 2b (0, 0.5, 0.5), As at 4j (0.5, 0, 0.3123) and P at 2d (0.5, 0, 0.5).", "Another reference, in space group C2/m, lies 622 meV per atom above the crystal. It gives no polarisation, since it has no gap, or one under 0.15 eV, in r²SCAN (whose gaps are usually too narrow).", "The reference lies so high that it says little of how firmly the crystal is polar, and no depth is given for the polar well.", "The search found only far references, which take a large shear, or a shift of over 1.2 Å for some atom or 0.56 Å as a root mean square. A real crystal may well not switch by so long a route.", "The remaining notes are on the crystal's structure and ground state.", "At its size, the gap in r²SCAN is typically 20 to 40% too narrow, by our tests, and can be under half the real one."]}, "run_times": {"this_property": ["The learned potential PET-OMat, screening of polarisation-switching paths (8 atoms, 5 paths): 24 s on 4 vCPUs (AMD EPYC).", "r²SCAN relaxation, 5 runs (8 atoms): from 11 s (320 k-points, 7 steps) to 25 s (7×7×7 k-mesh, 7 steps) on 16 vCPUs (AMD EPYC), summing to 96 s.", "r²SCAN relaxation (8 atoms, 144 k-points, 16 steps): 29 s on 4 vCPUs (AMD EPYC).", "r²SCAN single point (8 atoms, 9×9×9 k-mesh): 10 s on 16 vCPUs (AMD EPYC).", "Together these used 32 vCPU-minutes."]}}